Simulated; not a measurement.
{"formula": "V3As2O9", "space_group": "P4bm", "property": "spontaneous polarisation and its reversal", "method": {"name": "r²SCAN+U+rVV10 (U = 1 eV on V), with a search for a non-polar structure from which the Berry phase could be followed, at 0 K", "program": "The DFT code, with our own scripts for that search", "known_error": "The error of these figures isn't known, since our tests against measurement counted no such run."}, "notes": ["Of five far references that were found, DFT was given only the two that a learned potential, PET-OMat, chose after relaxing each itself. No value here is the potential's.", "The search can miss a real ferroelectric, as in our tests it did NaNO₂, which reverses by turning its groups.", "The remaining notes are on the crystal's structure and ground state.", "r²SCAN+U+rVV10 can choose the wrong magnetic order, or give one to a crystal that really has none.", "A U can give moments to a compound with one d electron that really has none, as it does the metal SrVO₃, and VO₂, whose ions really pair."], "caution": "Some of these results are doubtful; see the notes after them.", "structure": {"cell": {"a": 9.048, "c": 4.178}, "sites": [["V", "2a", 0, 0, 0], ["V", "4c", 0.1136, 0.6136, 0.061], ["As", "4c", 0.298, 0.798, 0.6941], ["O", "2a", 0, 0, 0.3847], ["O", "4c", 0.1182, 0.6182, 0.4488], ["O", "4c", 0.4031, 0.9031, 0.9775], ["O", "8d", 0.1245, 0.8207, 0.9101]], "relaxed_in": "r²SCAN+U+rVV10 (U = 1 eV on V)", "starting_structure": "a calculated one from the Materials Project"}, "values": {"spontaneous_polarisation_μC_per_cm2": null, "switching_barrier_upper_bound_meV_per_atom": null, "polar_well_depth_upper_bound_meV_per_atom": null, "ideal_switching_field_upper_bound_MV_per_cm": null}, "ground_state": {"method": "r²SCAN+U+rVV10", "program": "dft", "energy_above_hull_meV_per_atom": 28, "magnetic_order": "antiferromagnetic", "kind_of_order_is_decided_in_this_method": false}, "notes_on_the_results": {"notes": ["This run failed a check, so its figures are only in these notes, as calculated, and aren't given as values. The non-polar structure that was found is so distant that, without a firm path to it, it says little of the polar well.", "No polarisation or barrier is given. The reference is a non-polar structure halfway to the reversed crystal, but its moments aren't the crystal's. Each atom is taken straight to a nearby place of its kind in the reversed copy, so routes on which a group turns far, and most on which layers slide, aren't tried.", "Relaxed with its symmetry held, the reference has space group P-1, and came out 166 meV per atom above the crystal.", "With its own axes and origin, it has a = 3.454 Å, b = 10.204 Å, c = 10.849 Å, alpha = 75.14°, beta = 85.18° and gamma = 87.38°, with V at 2i (0.07, 0.3303, 0.2061), V at 2i (0.0785, 0.1783, 0.9506), V at 2i (0.0939, 0.7303, 0.5098), As at 2i (0.316, 0.982, 0.6591), As at 2i (0.3737, 0.4436, 0.7403), O at 1a (0, 0, 0), O at 1f (0.5, 0, 0.5), O at 2i (0.0075, 0.3635, 0.8535), O at 2i (0.0224, 0.5671, 0.6517), O at 2i (0.0373, 0.8155, 0.645), O at 2i (0.0374, 0.8911, 0.3666), O at 2i (0.0851, 0.2139, 0.0933), O at 2i (0.4323, 0.3042, 0.527), O at 2i (0.434, 0.5808, 0.8281) and O at 2i (0.4596, 0.8245, 0.1117).", "The search found only far references, which take a large shear, or a shift of over 1.2 Å for some atom or 0.56 Å as a root mean square. A real crystal may well not switch by so long a route.", "With a U this crystal's electrons have several states, which weren't searched again in the reference. That could therefore lie lower, so its energy, the well's depth and the field aren't given as values. Where a reference slides back into the crystal, it is relaxed again from a symmetric filling of the orbitals, which can leave it tens of meV per atom too high.", "The remaining notes are on the crystal's structure and ground state.", "The crystal lies 28 meV per atom above another structure of this formula, one from the Materials Project in space group Cm.", "The magnetic order is undecided, since the lowest states are too close to rank with confidence."]}, "run_times": {"this_property": ["The learned potential PET-OMat, screening of polarisation-switching paths (56 atoms, 5 paths): 93 s on 4 vCPUs (AMD EPYC).", "r²SCAN+U+rVV10 relaxation, 8 runs (56 atoms, spin-polarised): from 2.7 min (36 k-points, 3 steps) to 9.1 min (144 k-points, 6 steps) on 16 vCPUs (AMD EPYC), summing to 45 min.", "r²SCAN+U+rVV10 single point (56 atoms, 64 k-points, spin-polarised): 2.7 min on 16 vCPUs (AMD EPYC).", "r²SCAN+U+rVV10 single point with band energies, 2 runs (56 atoms, 64 k-points, spin-polarised): 5.3 min (bands at 60 k-points) and 6.7 min (bands at 108 k-points) on 16 vCPUs (AMD EPYC).", "Together these used 16 vCPU-hours."]}}